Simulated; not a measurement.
{"formula": "ScGaGe", "space_group": "Cmcm", "property": "orbital make-up of the electronic states", "method": {"name": "r²SCAN, with Löwdin's projections of the states", "program": "our DFT code", "known_error": "In our tests on 61 crystals, our DFT code and VASP agreed within 0.05 eV on a centre and 1 point on a share nine times in ten, but another choice of orbitals often changes a share by 10 to 60% of itself, and typically moves a centre by 0.1 eV, or by 0.3 for an early metal's d and 0.7 for a metal's p."}, "notes": ["Our DFT code projects the states on free atoms' orbitals, made orthogonal by Löwdin's method, and our own script averages over energy, so counts and shares are approximate.", "A shell's centre is the mean energy of the middle 80% of its filled states, over all its element's atoms, and its marks are the means around their 10% and 90% points. Its count includes its share of the bonds, so a formally empty shell has one too.", "Energies are from the Fermi level, and states are counted down to −17 eV. A shell may have gaps between its marks, so its centre is a mean and needn't be a level. Weight in a distant band can pull a mark far out, and the centre too.", "Densities of states are of both spins, and are converged to about 5%, except beside narrow peaks and in dips. Those at the Fermi level are averaged over about 0.1 eV, so beside a steep edge they take in its tail.", "The rest of the states lies in shells that aren't named, such as most elements' outer s, or in no orbital, as between the atoms. Most metals' empty p shells aren't projected on, so their neighbours' counts and shares take in part of that weight.", "The d shell of Sc is wide enough to take in part of the neighbours' states, so its weight in the filled states and at the Fermi level can be too high."], "caution": "The crystal's structure or ground state is in some doubt; see the notes after the results.", "values": {"filled_shells": {"Sc 3d": {"electrons_per_atom": 2.0, "centre_eV": -1.97, "lower_mark_eV": -6.6, "upper_mark_eV": -0.3}, "Ga 4s": {"electrons_per_atom": 1.2, "centre_eV": -5.9, "lower_mark_eV": -9.3, "upper_mark_eV": -2.0}, "Ga 4p": {"electrons_per_atom": 2.0, "centre_eV": -3.27, "lower_mark_eV": -8.4, "upper_mark_eV": -0.5}, "Ge 4s": {"electrons_per_atom": 1.4, "centre_eV": -8.43, "lower_mark_eV": -10.9, "upper_mark_eV": -3.8}, "Ge 4p": {"electrons_per_atom": 2.9, "centre_eV": -2.93, "lower_mark_eV": -7.1, "upper_mark_eV": -1.0}}, "states_at_the_fermi_level_per_eV_per_atom": 0.51, "mean_states_per_eV_per_atom_in_ranges_from_the_fermi_level": {"−1.5 to 0 eV": 0.5, "−0.3 to 0 eV": 0.5, "0 to 0.3 eV": 0.44, "0 to 1.5 eV": 0.42}, "shares_at_the_fermi_level_percent": {"Sc 3d": 53, "Ga 4p": 25, "Ge 4p": 14, "Ga 4s": 3, "Ge 4s": 2, "the rest": 3}, "states_at_the_fermi_level_per_eV_per_atom_of_its_element": {"Sc 3d": 0.81, "Ga 4s": 0.045, "Ga 4p": 0.38, "Ge 4s": 0.031, "Ge 4p": 0.21}}, "structure": {"cell": {"a": 3.96, "b": 14.472, "c": 3.807}, "sites": [["Sc", "4c", 0, 0.0923, 0.25], ["Ga", "4c", 0, 0.7435, 0.25], ["Ge", "4c", 0, 0.4337, 0.25]], "relaxed_in": "r²SCAN", "starting_structure": "a calculated one from the Alexandria database"}, "ground_state": {"method": "r²SCAN", "program": "our DFT code", "energy_above_hull_meV_per_atom": 68, "magnetic_order": "none"}, "notes_on_the_results": {"notes": ["Within 1.5 eV of the Fermi level the density of states, per eV and atom and averaged over about 0.1 eV, is highest (0.57) at the lower end of that range. Within 1.5 eV of the Fermi level it is lowest (0.34) at the upper end of that range.", "The remaining notes are on the crystal's structure and ground state.", "Another structure of this formula, one built by analogy with a form of ScAlGe, in space group Cmcm too but with its atoms arranged differently, lies 7 meV per atom below the crystal."]}, "run_times": {"this_property": ["Our DFT code, r²SCAN single point with density of states (6 atoms, 9×9×9 k-mesh, 17×17×17 k-mesh for the density of states): 11 s on 16 vCPUs (AMD EPYC)."]}}